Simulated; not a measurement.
{"formula": "SrCdGe", "space_group": "Pnma", "property": "optical response and colour of a metal", "method": {"name": "r²SCAN", "program": "dft", "known_error": "In our tests on 21 metals, its reflectance near 633 nm missed the measured one by 4 percentage points in the median, but by 19 to 28 in copper, TiN and AuAl₂, and in an earlier test by 38 in VN."}, "notes": ["The spectrum is that of independent particles, without local fields or spin–orbit coupling. The free electrons' damping isn't calculated, but taken as 0.1 eV. The transitions between bands are smeared by 0.1 eV, and their lifetimes, which would smooth peaks and dips, are left out.", "A reflectance is a flat surface's at normal incidence, and the colour is that of its mirror reflection in daylight. They and ε are means over polarisations. The film is free-standing and has that mean ε, and the sunlight is AM1.5G. The sphere is far smaller than the wavelength, and a value for a range is a mean over photon energy."], "caution": "Some of these results are doubtful; see the notes after them.", "values": {"unscreened_plasma_energy_of_free_electrons_eV": null, "polarisation_of_plasmon_and_onset": "none, as they are those of the mean ε", "lowest_plasmon_eV": null, "interband_onset_eV": null, "reflectance_percent": {"450 nm": 59, "550 nm": 56, "633 nm": 51, "650 nm": 52}, "permittivity_at_633_nm": {"ε1": 13, "ε2": 23}, "interband_ε2": {"0.5 eV": 5.9, "0.75 eV": 6.8, "1 eV": 9.6, "1.25 eV": 13, "1.5 eV": 19, "2 eV": 24, "3 eV": 16, "5 eV": 4.6}, "colour_CIELAB": {"L*": 79, "a*": -2, "b*": -4, "C*": 4}, "sunlight_absorbed_by_an_opaque_piece_percent": 49, "daylight_through_a_10_nm_film_percent": 16, "width_of_hyperbolic_range_eV": 0.0, "absorption_of_a_small_sphere_in_water_um2_per_um3": {"400 to 700 nm": 10, "700 to 1350 nm": 2.2}, "mean_interband_ε2_from_800_to_2500_nm": 11}, "structure": {"cell": {"a": 7.851, "b": 4.645, "c": 8.429}, "sites": [["Sr", "4c", 0.0114, 0.25, 0.1918], ["Cd", "4c", 0.1582, 0.25, 0.5711], ["Ge", "4c", 0.2801, 0.25, 0.8948]], "relaxed_in": "r²SCAN", "starting_structure": "a calculated one from the Materials Project"}, "ground_state": {"method": "r²SCAN", "program": "dft", "energy_above_hull_meV_per_atom": 0, "magnetic_order": "none"}, "notes_on_the_results": {"notes": ["In this method it is a semimetal, whose few free carriers depend on how the Fermi level is smeared. Their plasma energy comes out about 1.1 eV (0.8 along a, 1.1 along b and 1.4 along c), which is too rough to count as a value, and the plasmon gets none either.", "Up to 8 eV, the mean ε₂ of the transitions between bands has a local peak of 28 at 2.3 eV. It is already over 1 at 0.3 eV, the lowest energy that is looked at, so no onset is given.", "At 633 nm, depending on the polarisation, it reflects 48% along a, 52% along b and 54% along c, a contrast of 6 points.", "The absorption of a small sphere of it in water has no strong, clear peak between 0.5 and 5 eV, but rises to 116 μm² per μm³ by 5 eV. The sphere's plasmon needs ε₁ near −3.5 and a small ε₂.", "From 2.32 eV to 2.76 eV, ε₁ is negative for one polarisation and positive for another, and that is the widest of several such stretches. But to count as hyperbolic it has to be larger in size than ε₂ in both, and no such range is 0.05 eV wide. Within that stretch it comes nearest at 2.51 eV, where ε is 6.7 + 28i along a, 2.3 + 22i along b and −6.2 + 27i along c."]}, "run_times": {"this_property": ["r²SCAN single point with independent-particle optics (12 atoms, 224 k-points, 105 empty bands): 64 min on 4 vCPUs (AMD EPYC)."]}}